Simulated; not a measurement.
{"formula": "Nd2O2S", "space_group": "P-3m1", "property": "relaxed structure and formation energy", "method": {"name": "r²SCAN", "program": "our DFT code", "known_error": "On compounds of trivalent lanthanides with 4f in the core in our tests, it missed measured volumes by 1.5% and five formation enthalpies by 0.1 eV per atom on average. Its competing phases and elements may have used any of our builds. Put on one zero, their energies agreed within 0.13 meV per atom in nine of ten, but about one magnetic run in fifty ended in another state."}, "notes": ["A learned potential took the relaxation's first steps, and DFT finished it. No distortion of lower symmetry was looked for, except any that an order of spins or orbitals brings, so the crystal may be unstable against one.", "The hull is built from a list of measured and predicted phases of these elements, in the same method. Most of those were relaxed by a learned potential and then loosely by DFT, which in a few left the potential's cell as it was.", "The formation energy is relative to double hcp Nd, O₂ molecules and orthorhombic S₈.", "Nd is calculated as trivalent, with its 4f electrons held in the core, so their moment and levels are left out. Its PAW file is pslibrary's, regenerated with an added f projector that was set by agreement with VASP.", "Holding 4f in the core leaves false steps in formation energy from one lanthanide to the next. In our tests against measurement, and relative to La₂O₃, the sesquioxides in plain r²SCAN are bound too weakly by 0.4 eV for each Pr, 0.25 for Nd and 0.1 for Sm, and too strongly by up to 0.1 for Tb to Er and 0.2 for Tm. Gd's and Lu's, with 4f in the valence, are 0.15 and 0.2 too weak on that scale. The steps are smaller in alloys. The energy above the hull mostly cancels these steps. A frozen 4f shell overstates the lanthanides' contraction. In our r²SCAN tests against measured cells, insulators' volumes were typically 2% too large with Pr or Nd and 1 to 2% too small with Dy to Tm, against 0.5% too large with Y, La or Lu.", "The gap in r²SCAN is usually too narrow, but the 4f levels that are left out, above all Pr's and Tb's, can really lie inside a wide gap, and make the real one narrower still."], "values": {"formation_energy_eV_per_atom": -3.375, "energy_above_hull_meV_per_atom": 0, "band_gap_eV": 3.21, "gap_is_direct": false, "least_direct_gap_eV": 3.86, "density_g_per_cm3": 6.27, "volume_Å3_per_atom": 18.67, "magnetic_order_without_4f_moments": "none", "dimensions_of_bonding": 3, "is_polar": false, "nearest_neighbours_Å": {"Nd–O": 2.37, "Nd–S": 2.99}, "neighbours": {"Nd": "4 O (3 at 2.37 and 1 at 2.38 Å) and 3 S at 2.99 Å", "O": "4 Nd (3 at 2.37 and 1 at 2.38 Å)", "S": "6 Nd at 2.99 Å"}, "shortest_distances_of_other_pairs_Å": {"Nd–Nd": 3.77}, "lowest_mixture_of_other_formulas": [{"formula": "Nd2O3", "space_group": "Ia-3", "share_of_atoms": 0.5, "formation_energy_eV_per_atom": -3.616, "structure_is_from": "the Materials Project"}, {"formula": "Nd2OS2", "space_group": "P2_1/c", "share_of_atoms": 0.5, "formation_energy_eV_per_atom": -2.88, "structure_is_by_analogy": true}], "energy_above_that_mixture_meV_per_atom": -128}, "measured": ["Measured at an unlisted temperature: a = 3.946 Å and c = 6.790 Å (Eick, Journal of the American Chemical Society 80, 43, 1958; COD 4124662). The relaxed volume is 2.0% larger. In the measured cell, the relaxed fractional coordinates put every atom within 0.08 Å of its measured place.", "The measured optical gap is 4.28 eV, at an unstated temperature, taken here to be of the form with space group P-3m1 (Osseni et al., Journal of Solid State Chemistry, 2022). The calculation holds the 4f electrons of Nd in the core, and so leaves out their levels, which may set a measured gap.", "The measured melting point is 2323 ± 30 K (Osseni et al., Journal of Solid State Chemistry, 2022).", "Measured: band gap 4.28 eV (optical band gap).", "Measured: density 6.22 g/cm³.", "Measured: density 6.46 g/cm³ (293 K).", "Measured: formation enthalpy -1734 kJ/mol (powder, average of compiled experimental values).", "Measured: volume 18.31 Å³/atom (diffraction)."], "structure": {"cell": {"a": 3.971, "c": 6.836}, "sites": [["Nd", "2d", "1/3", "2/3", 0.2808], ["O", "2d", "1/3", "2/3", 0.629], ["S", "1a", 0, 0, 0]], "relaxed_in": "r²SCAN", "before_relaxation": {"source": "a measured one from the Crystallography Open Database", "space_group": "P-3m1", "cell": {"a": 3.946, "c": 6.79}, "sites": [["Nd", "2d", "1/3", "2/3", 0.29], ["O", "2d", "1/3", "2/3", 0.64], ["S", "1a", 0, 0, 0]]}}, "notes_on_the_results": {"notes": ["Through its 4 O and 3 S, Nd shares edges with 12 Nd, and corners with 3 Nd.", "Learned potentials relaxed some other structures of this formula and put them higher, and DFT didn't calculate them. The nearest is in space group I4/mmm, and is estimated to lie about 105 meV per atom higher.", "The relaxed crystal is itself among the listed phases, one from the Materials Project, and the Materials Project or the COD lists a sample in its space group.", "No moments survive from a start with parallel spins.", "The band gap is indirect, from A to K. The least direct gap lies at Γ."]}, "run_times": {"relaxation_and_ground_state": ["Our DFT code, r²SCAN single point, 2 runs (5 atoms): 3 s (450 k-points) and 6 s (144 k-points, spin-polarised) on 4 vCPUs (AMD EPYC).", "Our DFT code, r²SCAN relaxation (5 atoms, 144 k-points, 7 steps): 8 s on 4 vCPUs (AMD EPYC).", "Our DFT code, r²SCAN single point with band energies, 2 runs (5 atoms, 144 k-points): 3 s (bands at 11 k-points) and 4 s (bands at 77 k-points) on 4 vCPUs (AMD EPYC).", "Together these used 96 vCPU-seconds."]}}